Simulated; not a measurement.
{"step": "Co(tmeda)Cl2* + SiCl3* → Co(tmeda)Cl* + SiCl4*", "abbreviations": {"tmeda": "tetramethylethylenediamine, C6H16N2"}, "face": "CoSi₂(110)", "about": "Part of a network of reactions for the thermal atomic layer deposition of CoSi2 on itself. The slab was cut from the crystal at rev-vdW-DF2's lattice (a = 5.349 Å), and is 7.6 Å thick, with its lowest 60% of atoms held and Co and Si outermost. In rev-vdW-DF2 its surface energy is 16% above that of the lowest face that was tried, (111), at chemical potentials midway between those of the film's equilibria with its two neighbouring solids. In rev-vdW-DF2's tests of this slab with Cl, CO and an adatom, a finer k-mesh than the energies' moved an energy of adsorption by up to 0.03 eV (1.8%), a wider cell (where the site was the same) by 0.02 eV (1.3%), and more held layers by 0.03 eV (1.8%), where the percentages are of those energies' mean size.", "method": "Plane-wave PAW DFT in our DFT code. rev-vdW-DF2 made the structures and vibrations, from starts that learned potentials proposed, and r²SCAN+rVV10, optB88-vdW and RPBE are single points on those structures. optB88-vdW is close kin to rev-vdW-DF2, so their agreement shows little, and RPBE has no dispersion, so it binds large fragments too weakly. A star marks what is adsorbed. Each fragment is alone in its cell on a clean face, where a film that grows is crowded and rough. Energies are electronic, with no zero-point energy unless they say so. The slab is Co40Si80, with its lowest 72 atoms held, in a cell of 1.62 nm² by 27.5 Å, with a dipole correction. Its k-mesh is 2×2 shifted for structures and 2×2 shifted for energies, which are extrapolated from a Gaussian smearing of 0.2 eV. Each energy had a search for lower electronic states. rev-vdW-DF2's also tested for a magnet, and the other methods have spin only where it found one. Wavenumbers are with the slab held still, so by the reduced mass the stretch of a bond to one of its atoms is too low, by up to about half where that atom is much the lighter. Reactants and products are each at their lowest found, and apart, from runs that aren't among those timed here. For a metal complex that any cycle doses, a whole silane, H2, O2, O3 and N2O, that is only among the forms in which it lands from the gas. Atoms count as bonded within 1.22 times the sum of their covalent radii plus 0.1 Å, and hollows of different stacking aren't told apart.", "search": "The learned potential PET-MAD began 36 scans and 80 guesses with the bonds half made, and refined the lowest, which it also tried at 24 other places. Another learned potential climbed from 32 copies of the lowest tops. DFT tried 3 of the lowest paths, and a lower one may exist. Moves between sites and conformers are taken to be faster than the step. One calculator jumped between all these structures, which is the likely cause of any warning on its trajectory's energy.", "known_errors": ["Against 15 barriers of small molecules on Ru, Rh, Ir and NiAl, derived from measurements (three are those of functionals that match molecular beams, one of them RPBE), the mean absolute error was 0.41 eV (46% of the mean size) in rev-vdW-DF2, 0.50 (55%) in r²SCAN+rVV10, 0.35 (39%) in optB88-vdW and 0.16 (18%) in RPBE. On average rev-vdW-DF2 put the 7 from the gas 0.56 eV (77%) too low, the 5 splittings on the surface 0.29 eV (31%) too low and the 3 recombinations 0.28 eV (22%) too high. In rev-vdW-DF2, 29 differences between them of over 0.2 eV (0.87 on average) were 58% off, and 86% had the right sign. So rev-vdW-DF2 missed our pass mark (0.2 eV and 25%, with differences under 50% off and 85% right in sign). RPBE met it. Trends between faces are barely tested. No measured case had a halogen, a precursor or a large ligand, or was on Mo or a silicide.", "In all 26 whole reactions that were checked against tabulated enthalpies (of metal halides, carbonyls and RuO₄), all four methods put the way from the gaseous precursor to the film too far uphill, by a mean 1.6 to 1.9 eV a molecule (47% to 57% of the mean size). Their spread doesn't show this error, and how it's shared among the steps is unknown.", "A random 162 steps were searched again on PET-MAD alone, about three times as hard and from another seed. In rev-vdW-DF2 its top was over 0.1 eV lower (about 14% of a typical barrier) in 24, and that much higher in 11. Only 10 of the lower ones were converged saddles that lead to the products, and those were at most 0.5 eV lower.", "As a test of the program alone, VASP made r²SCAN+rVV10 single points on the same structures for 1099 steps of smaller fragments without spin. Its barriers differed from our DFT code's by a mean 0.004 eV (0.6% of their mean size), and by at most 0.03."], "outcome": "On the lowest proposed path DFT couldn't converge this step's saddle, so the barrier is only an estimate, which may be too high or too low. The top is no stationary point: DFT relaxed it with its reacting coordinates held where PET-MAD's path was highest, and with springs on any other bond within the adsorbate that was about to part. ", "reaction_energy_eV": {"rev-vdW-DF2": 0.34, "r²SCAN+rVV10": 0.38, "optB88-vdW": 0.29, "RPBE": -0.32, "range": "0.70 eV, 211% of their mean size (0.09 eV without RPBE)", "signs": "differ, but only by RPBE's"}, "in_rev-vdW-DF2": {"apart": {"Co(tmeda)Cl2*": "Co to 2 Si; Cl to 1 Co (×2)", "SiCl3*": "Si to 1 Co", "Co(tmeda)Cl*": "Co to 2 Co and 2 Si; Cl to 1 Co", "SiCl4*": "no bond to the slab"}, "at_the_top": {"bonds_to_the_slab_Å": {"Co1–Si(s)": [2.31, 2.33], "Cl26–Co(s)": [2.41], "Cl27–Si(s)": [2.38], "Cl27–Co(s)": [2.47], "Si29–Co(s)": [2.26], "Si29–Si(s)": [2.86], "Cl31–Si(s)": [2.25]}, "own_bonds_Å": {"Co1–N6": 2.17, "C2–N6": 1.48, "N6–C7": 1.48, "N6–C11": 1.48, "C11–C14": 1.51, "Co1–N17": 2.17, "C14–N17": 1.49, "N17–C18": 1.48, "N17–C22": 1.48, "Co1–Cl27": 2.44, "Cl26–Si29": 2.5, "Cl28–Si29": 2.12, "Si29–Cl30": 2.1, "Si29–Cl31": 2.6}, "bader_charge_e": -1.04, "bader_charges_e": {"Co1": 0.4, "C2": 0.29, "N6": -0.95, "C7": 0.28, "C11": 0.31, "C14": 0.3, "N17": -0.94, "C18": 0.29, "C22": 0.29, "Cl26": -0.6, "Cl27": -0.61, "Cl28": -0.73, "Si29": 1.73, "Cl30": -0.73, "Cl31": -0.69}, "work_function_eV": {"clean": 5.1, "with_it": 4.18}, "d_band_centre_of_the_bonded_atoms_when_clean_eV": -1.15, "moment_of_the_cell_μB": 1.76, "largest_move_of_a_slab_atom_Å": 0.2, "wavenumbers_cm-1": "87i 38 44 54 58 62 72 73 80 99 106 111 121 129 135 149 154 158 177 192 194 202 206 211 222 240 241 252 257 276 282 303 311 367 391 437 445 452 460 479 493 580 761 786 919 935 981 988 1001 1024 1049 1076 1079 1102 1142 1166 1190 1216 1221 1264 1271 1335 1369 1384 1390 1408 1410 1418 1421 1427 1431 1437 1441 1445 1446 1454 1462 2881 2892 2893 2899 2909 2919 2941 2978 2989 3001 3005 3008 3017 3041 3053 3062", "structure_Å": "Co1 0.00 0.00 1.84; C2 0.17 -2.68 3.44; H3 -0.92 -2.74 3.31; H4 0.45 -3.20 4.38; H5 0.66 -3.18 2.60; N6 0.60 -1.27 3.49; C7 2.08 -1.26 3.63; H8 2.52 -1.79 2.77; H9 2.48 -0.24 3.64; H10 2.38 -1.77 4.57; C11 -0.03 -0.61 4.66; H12 -1.10 -0.84 4.63; H13 0.37 -1.04 5.60; C14 0.21 0.88 4.63; H15 -0.23 1.36 5.52; H16 1.28 1.10 4.63; N17 -0.37 1.48 3.39; C18 0.30 2.77 3.14; H19 -0.19 3.28 2.29; H20 1.36 2.60 2.88; H21 0.23 3.42 4.03; C22 -1.82 1.76 3.61; H23 -1.93 2.53 4.39; H24 -2.27 2.12 2.67; H25 -2.35 0.85 3.92; Cl26 4.02 1.37 2.38; Cl27 -2.26 -0.92 1.89; Cl28 7.12 1.35 3.10; Si29 5.99 2.89 2.19; Cl30 5.35 4.09 3.78; Cl31 8.28 4.12 2.17; Si(s) -0.65 1.31 0.03; Si(s) 1.41 -0.22 0.03; Co(s) 3.66 0.60 0.13; Co(s) -2.93 0.50 -0.01; Si(s) -3.10 -1.85 -0.13; Co(s) 5.74 3.51 0.03; Si(s) 5.80 1.28 -0.17; Si(s) 7.85 4.41 -0.03"}}, "notes": ["SiCl4* is taken as it lands from the gas, with no full bond from its Si to the slab. A form with one may be much lower, and may be the one in which it lands on another face.", "Whatever has over nine atoms other than H is in a wider cell than the rest. Each energy is taken against its own cell's clean slab.", "Past the top further bonds part, to give Co(tmeda)Cl* + SiCl3* + Cl*, so the path doesn't end at the equation's products, and any backward rate follows only from detailed balance.", "In rev-vdW-DF2, r²SCAN+rVV10, optB88-vdW the top lies below the reactants or the products, so the barrier is only the rise to the higher of those."], "notes_on_the_results": {"doubts": ["The minimum just before the top, with the reactants side by side, lies 0.34 eV below them apart, so the barrier from there is that much higher."]}, "run_times": ["a search for a fragment's poses with the learned potential PET-MAD (147 atoms): 3,874 s on 16 vCPUs (Intel Xeon).", "a search for a step's saddles with the learned potential PET-MAD (151 atoms): 5,983 s on 16 vCPUs (Intel Xeon).", "rev-vdW-DF2 search for a saddle and its ends in our DFT code, with the learned potential PET-MAD choosing the steps, 2 runs (151 atoms): 2,127 to 13,632 s each on 16 vCPUs (AMD EPYC).", "rev-vdW-DF2 relaxation of a slab in our DFT code (120 atoms): 55 s on 16 vCPUs (AMD EPYC).", "rev-vdW-DF2 single point on a slab in our DFT code, with a search for lower electronic states, 3 runs (120 to 151 atoms): 70 to 723 s each on 16 vCPUs (AMD EPYC, Intel Xeon).", "r²SCAN+rVV10 single point on a slab in our DFT code, with a search for lower electronic states, 2 runs (120 to 151 atoms): 239 to 1,921 s each on 16 vCPUs (AMD EPYC, Intel Xeon).", "optB88-vdW single point on a slab in our DFT code, with a search for lower electronic states, 2 runs (120 to 151 atoms): 33 to 498 s each on 16 vCPUs (AMD EPYC).", "RPBE single point on a slab in our DFT code, with a search for lower electronic states, 2 runs (120 to 151 atoms): 49 to 537 s each on 16 vCPUs (AMD EPYC, Intel Xeon).", "searches for saddles and their ends with a learned potential, and not DFT (151 atoms): 37 s on one shared H100.", "rev-vdW-DF2 force constants of an adsorbate by finite differences in our DFT code, 6 runs (151 atoms): 1,139 to 4,625 s each on 16 vCPUs (AMD EPYC, Intel Xeon)."]}